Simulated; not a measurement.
{"formula": "Sn4GeTe5", "space_group": "I4", "property": "band gap", "method": {"name": "HSE06, without phonons or spin–orbit coupling, but for the values that name the coupling", "program": "dft", "known_error": "In our tests on 27 semiconductors to which it gave under 1 eV, HSE06 missed the measured gap by 0.2 eV on average."}, "notes": ["HSE06's band edges were sought on its k-mesh, at points where the ground state's bands lie at or near their edges, and where its own levels pointed to a narrower gap. So a place that symmetry doesn't fix is usually taken from those bands, and is only rough.", "The change that spin–orbit coupling makes to the gap is from HSE06 made self-consistent with it.", "In our tests on 16 gaps under 4 eV, HSE06 with the coupling was 0.2 eV narrower than measured on average, and it can be 1 eV narrower in an ionic crystal.", "Coordinates of k are in the reciprocal axes of the conventional cell.", "The remaining notes are on the crystal's structure and ground state.", "The ground state's two gaps alone don't show whether spin–orbit coupling has inverted the bands."], "caution": "Some of these results are doubtful; see the notes after them.", "values": {"band_gap_eV": 0.59, "gap_type": "indirect", "valence_top_at": "zone-boundary point k = (0.5, 0, 0.5)", "conduction_bottom_at": "near k = (0.52, 0.06, 0.48)", "least_direct_gap_eV": 0.63, "least_direct_gap_at": "near k = (0.47, 0, 0.5)", "band_gap_with_spin_orbit_eV": 0.36, "gap_type_with_spin_orbit": "indirect, but nearly direct", "least_direct_gap_with_spin_orbit_eV": 0.37}, "structure": {"cell": {"a": 9.896, "c": 6.312}, "sites": [["Sn", "8c", 0.0972, 0.3013, 0], ["Ge", "2a", 0, 0, 0.4776], ["Te", "2a", 0, 0, 0.0379], ["Te", "8c", 0.0982, 0.2906, 0.5213]], "relaxed_in": "r²SCAN+rVV10", "starting_structure": "a calculated one from the Alexandria database"}, "ground_state": {"method": "r²SCAN+rVV10", "program": "dft", "energy_above_hull_meV_per_atom": 15, "band_gap_eV": 0.47, "band_gap_with_spin_orbit_eV": 0.24, "magnetic_order": "none"}, "notes_on_the_results": {"notes": ["At their nearest, the two edges' k-points lie 0.04 Å⁻¹ apart.", "In so narrow a gap the coupling may have inverted the bands, which this calculation doesn't check."]}, "run_times": {"this_property": ["HSE06 single point with band energies, 2 runs (10 atoms, bands at 8 k-points): 25 s (3×3×3 k-mesh) and 42 s (45 k-points) on 16 vCPUs (AMD EPYC).", "HSE06+SOC single point with band energies, 4 runs (10 atoms, 45 k-points): from 2.5 min (bands at 5 k-points) to 4.9 min (bands at 14 k-points) on 32 vCPUs (AMD EPYC), summing to 17 min.", "Together these used 9.2 vCPU-hours."]}}